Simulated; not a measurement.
{"formula": "Ca2Ag2Sn", "space_group": "P4/mbm", "property": "relaxed structure and formation energy", "method": {"name": "r²SCAN", "program": "dft", "known_error": "On alloys and other crystals with few anions or none in our tests, it missed measured formation enthalpies by 0.05 eV per atom and volumes by 1.5% on average. Its competing phases and elements may have used any of our builds. Put on one zero, their energies agreed within 0.13 meV per atom in nine of ten, but about one magnetic run in fifty ended in another state."}, "notes": ["A learned potential took the relaxation's first steps, and DFT finished it. No distortion of lower symmetry was looked for, except any that an order of spins or orbitals brings, so the crystal may be unstable against one.", "The values with spin–orbit coupling rest on a further run, with no atom moved. All the others leave it out.", "The hull is built from a list of measured and predicted phases of these elements, in the same method. Most of those were relaxed by a learned potential and then loosely by DFT, which in a few left the potential's cell as it was.", "In our tests the cohesive energies of 22 transition metals missed by 0.4 eV per atom on average, and a compound carries its elements' errors in proportion.", "The states at the Fermi level are averaged over about 0.1 eV.", "The formation energy is relative to fcc Ca, fcc Ag and grey Sn.", "r²SCAN puts grey tin, the reference for Sn, about 0.1 eV per atom too far below white tin, the metal (against the real difference in Mehl et al., arXiv:2010.07168). So a metal's formation energy can be about 0.1 eV too high for each Sn atom, as our fit to measured intermetallics also finds, with a wide scatter. That changes its energy above the hull only where elemental Sn is a competing phase."], "structure": {"cell": {"a": 7.799, "c": 4.096}, "sites": [["Ca", "4g", 0.1791, 0.6791, 0], ["Ag", "4h", 0.377, 0.877, 0.5], ["Sn", "2b", 0, 0, 0.5]], "relaxed_in": "r²SCAN", "before_relaxation": {"source": "a calculated one from the Alexandria database", "space_group": "P4/mbm", "cell": {"a": 7.97, "c": 4}, "sites": [["Ca", "4g", 0.1772, 0.6772, 0], ["Ag", "4h", 0.3768, 0.8768, 0.5], ["Sn", "2b", 0, 0, 0.5]]}}, "values": {"formation_energy_eV_per_atom": -0.411, "energy_above_hull_meV_per_atom": 82, "cohesive_energy_eV_per_atom": 3.04, "band_gap_eV": 0.0, "states_at_fermi_level_per_eV_per_atom": 0.38, "unenhanced_sommerfeld_coefficient_mJ_per_K2_per_mol_of_atoms": 0.89, "density_g_per_cm3": 5.53, "volume_Å3_per_atom": 24.91, "magnetic_order": "none", "formation_energy_with_spin_orbit_eV_per_atom": -0.412, "band_gap_with_spin_orbit_eV": 0.0, "states_at_fermi_level_with_spin_orbit_per_eV_per_atom": 0.38, "dimensions_of_bonding": 3, "is_polar": false, "nearest_neighbours_Å": {"Ag–Ag": 2.71, "Ca–Ag": 2.99, "Ag–Sn": 3.09}, "neighbours": {"Ca": "6 Ag (2 at 2.99 and 4 at 3.15 Å) and 4 Sn at 3.52 Å", "Ag": "1 Ag at 2.71 Å, 6 Ca (2 at 2.99 and 4 at 3.15 Å) and 2 Sn at 3.09 Å", "Sn": "4 Ag at 3.09 Å and 8 Ca at 3.52 Å [distorted cuboctahedron]"}, "shortest_distances_of_other_pairs_Å": {"Ca–Ca": 3.95}, "lowest_mixture_of_other_formulas": [{"formula": "Ca2Ag7", "space_group": "Cmcm", "share_of_atoms": 0.4, "formation_energy_eV_per_atom": -0.218, "structure_is_from": "the Materials Project"}, {"formula": "Ca2Sn", "space_group": "Pnma", "share_of_atoms": 0.333, "formation_energy_eV_per_atom": -0.766, "structure_is_from": "the Materials Project"}, {"formula": "CaAgSn", "space_group": "P-6m2", "share_of_atoms": 0.267, "formation_energy_eV_per_atom": -0.564, "structure_is_by_analogy": true}], "energy_above_that_mixture_meV_per_atom": 82}, "notes_on_the_results": {"notes": ["Another structure of this formula, one from OQMD in space group C2/c, lies 75 meV per atom below the crystal. That structure has a formation energy of −0.486 eV per atom and 24.8 Å³ per atom, and is listed with 10 atoms in its primitive cell. On its own mesh of k-points, that structure's gap is zero in r²SCAN.", "No lower state came from starting with parallel spins."]}, "run_times": {"relaxation_and_ground_state": ["The learned potential PET-MAD, first guess at the structure, which DFT may not use (10 atoms): 10 s on 4 vCPUs (Intel Xeon).", "r²SCAN single point, 5 runs (10 atoms): from 10 s (160 k-points, light settings) to 19 s (350 k-points) on 4 vCPUs (Intel Xeon), summing to 74 s.", "r²SCAN relaxation (10 atoms, 160 k-points, 4 steps): 11 s on 16 vCPUs (Intel Xeon).", "r²SCAN single point with band energies (10 atoms, 180 k-points, bands at 109 k-points): 18 s on 16 vCPUs (Intel Xeon).", "r²SCAN single point with density of states (10 atoms, 108 k-points, 864-point k-mesh for the density of states): 27 s on 4 vCPUs (Intel Xeon).", "r²SCAN+SOC single point with density of states (10 atoms, 108 k-points, 864-point k-mesh for the density of states): 43 s on 16 vCPUs (Intel Xeon).", "Together these used 27 vCPU-minutes."]}}